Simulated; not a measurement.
{"formula": "MnAl2O4", "space_group": "Fd-3m", "property": "shifts of the vibrations at Γ with pressure", "method": {"name": "harmonic modes at Γ, from force constants by displacements in r²SCAN+U, in cells with 2% less and more volume, with the shape and atoms relaxed, in the same magnetic order", "program": "The DFT code, with our own scripts for the modes and their slopes", "known_error": "We haven't tested a magnet's slopes against measurement, but in 14 insulators without moments, half of 62 measured slopes, all under 10 cm⁻¹ per GPa, were met within 0.4."}, "notes": ["A Grüneisen parameter is −d ln ν/d ln V, and a slope is that times the frequency over the bulk modulus, both at zero pressure and 0 K.", "Polar modes are taken at their transverse frequencies.", "In our tests, two codes' Grüneisen parameters differed by up to 0.15 for lines above 170 cm⁻¹, and mostly by up to 0.4 for those from 90 to 150, and none under 90 was compared.", "The remaining notes are on the crystal's structure and ground state.", "In our tests on oxides of divalent Mn or Ni, the gap in r²SCAN with a U was mostly too narrow, by up to 1.8 eV.", "r²SCAN+U can choose the wrong magnetic order, or give one to a crystal that really has none."], "values": {"highest_mode_slope_cm-1_per_GPa": 4.6, "highest_mode_gruneisen_parameter": 1.17, "least_gruneisen_parameter_of_modes_from_50_cm-1": 0.04, "modes": [{"frequency_cm-1": 201, "symmetry": "T2g", "allowed_in": "Raman", "gruneisen_parameter": 0.77, "slope_cm-1_per_GPa": 0.8, "kinetic_energy_and_motion": "Mn 91%"}, {"frequency_cm-1": 229, "symmetry": "T1u", "allowed_in": "infrared", "gruneisen_parameter": 0.69, "slope_cm-1_per_GPa": 0.8, "kinetic_energy_and_motion": "Mn 56%, Al 22%, O 21%"}, {"frequency_cm-1": 259, "symmetry": "T2u", "allowed_in": "neither Raman nor infrared", "gruneisen_parameter": 0.04, "slope_cm-1_per_GPa": 0.1, "kinetic_energy_and_motion": "Al 77%, O 23%"}, {"frequency_cm-1": 322, "symmetry": "T1g", "allowed_in": "neither Raman nor infrared", "gruneisen_parameter": 1.89, "slope_cm-1_per_GPa": 3.0, "kinetic_energy_and_motion": "O 100%"}, {"frequency_cm-1": 382, "symmetry": "Eu", "allowed_in": "neither Raman nor infrared", "gruneisen_parameter": 1.6, "slope_cm-1_per_GPa": 3.1, "kinetic_energy_and_motion": "Al 100%"}, {"frequency_cm-1": 405, "symmetry": "Eg", "allowed_in": "Raman", "gruneisen_parameter": 1.37, "slope_cm-1_per_GPa": 2.8, "kinetic_energy_and_motion": "O 100%"}, {"frequency_cm-1": 430, "symmetry": "T2u", "allowed_in": "neither Raman nor infrared", "gruneisen_parameter": 2.16, "slope_cm-1_per_GPa": 4.7, "kinetic_energy_and_motion": "O 77%, Al 23%; stretches Al–O"}, {"frequency_cm-1": 456, "symmetry": "T1u", "allowed_in": "infrared", "gruneisen_parameter": 2.18, "slope_cm-1_per_GPa": 5.0, "kinetic_energy_and_motion": "Al 61%, O 36%; stretches Al–O"}, {"frequency_cm-1": 501, "symmetry": "T2g", "allowed_in": "Raman", "gruneisen_parameter": 1.56, "slope_cm-1_per_GPa": 3.9, "kinetic_energy_and_motion": "O 94%"}, {"frequency_cm-1": 553, "symmetry": "T1u", "allowed_in": "infrared", "gruneisen_parameter": 0.94, "slope_cm-1_per_GPa": 2.6, "kinetic_energy_and_motion": "Al 52%, O 40%"}, {"frequency_cm-1": 580, "symmetry": "Eu", "allowed_in": "neither Raman nor infrared", "gruneisen_parameter": 1.0, "slope_cm-1_per_GPa": 2.9, "kinetic_energy_and_motion": "O 100%"}, {"frequency_cm-1": 635, "symmetry": "A2u", "allowed_in": "neither Raman nor infrared", "gruneisen_parameter": 1.21, "slope_cm-1_per_GPa": 3.9, "kinetic_energy_and_motion": "Al 99%; stretches Al–O"}, {"frequency_cm-1": 637, "symmetry": "T1u", "allowed_in": "infrared", "gruneisen_parameter": 1.51, "slope_cm-1_per_GPa": 4.8, "kinetic_energy_and_motion": "O 66%, Al 34%; stretches Al–O"}, {"frequency_cm-1": 647, "symmetry": "T2g", "allowed_in": "Raman", "gruneisen_parameter": 1.25, "slope_cm-1_per_GPa": 4.0, "kinetic_energy_and_motion": "O 98%"}, {"frequency_cm-1": 768, "symmetry": "A2u", "allowed_in": "neither Raman nor infrared", "gruneisen_parameter": 1.12, "slope_cm-1_per_GPa": 4.3, "kinetic_energy_and_motion": "O 99%; stretches Mn–O"}, {"frequency_cm-1": 780, "symmetry": "A1g", "allowed_in": "Raman", "gruneisen_parameter": 1.17, "slope_cm-1_per_GPa": 4.6, "kinetic_energy_and_motion": "O 100%; stretches Mn–O"}], "bulk_modulus_GPa": 199}, "measured": ["The measured highest Raman-active phonon that isn't an LO mode is 775 cm⁻¹, at room temperature, by Raman spectroscopy, on a single crystal (D’Ippolito et al., Journal of Raman Spectroscopy, 2015).", "A measured frequency includes anharmonicity, which a harmonic one leaves out, and a mode that the measurement doesn't see can lie higher.", "Measured: bulk modulus 200 GPa (single crystal, Brillouin scattering)."], "structure": {"origin_choice": 2, "cell": {"a": 8.209}, "sites": [["Mn", "8a", 0.125, 0.125, 0.125], ["Al", "16d", 0.5, 0.5, 0.5], ["O", "32e", 0.2665, 0.2665, 0.2665]], "relaxed_in": "r²SCAN+U (U = 1.7 eV on Mn)", "starting_structure": "a calculated one from the Materials Project"}, "ground_state": {"method": "r²SCAN+U", "program": "dft", "energy_above_hull_meV_per_atom": 0, "magnetic_order": "antiferromagnetic"}, "notes_on_the_results": {"notes": ["A separate calculation of its harmonic spectrum, by frozen waves, found no imaginary mode at its own wavevectors."]}, "run_times": {"this_property": ["r²SCAN+U relaxation in a fixed cell (14 atoms, 7×7×7 k-mesh, spin-polarised, 2 steps): 18 s on 16 vCPUs (Intel Xeon).", "r²SCAN+U relaxation in a fixed cell, 2 runs (14 atoms, 7×7×7 k-mesh, spin-polarised, 3 steps): 18 to 27 s each on 16 vCPUs (Intel Xeon).", "r²SCAN+U finite-difference Γ-point phonons with their ground state, 3 runs (14 atoms, 4×4×4 k-mesh, spin-polarised): 32 to 76 s each on 16 vCPUs (Intel Xeon), summing to 3.0 min.", "Together these used 65 vCPU-minutes."]}}